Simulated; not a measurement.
{"formula": "VNiPt", "space_group": "Imm2", "property": "Bader charges", "method": {"name": "r²SCAN, with Bader's analysis of the density", "program": "our DFT code", "known_error": "In our tests on over 100 crystals, our DFT code's and VASP's mean charges of an element differed by 0.01 e in the median, and by about 0.3 e at most, in perchlorates, where our DFT code's match a calculation with all the electrons."}, "notes": ["A Bader charge is not an oxidation state: in a salt it's usually smaller, and in an alloy it also counts how the atoms share the space.", "Our own script averages the atoms' charges, and gives any maximum of the density on a bond between two like atoms of a non-metal or metalloid to those atoms.", "Electrons between the atoms, as in an electride, count as an atom's unless the density has a maximum there.", "The values leave out spin–orbit coupling."], "structure": {"cell": {"a": 2.667, "b": 3.62, "c": 7.97}, "sites": [["V", "2a", 0, 0, 0], ["Ni", "2a", 0, 0, 0.3439], ["Pt", "2a", 0, 0, 0.6718]], "relaxed_in": "r²SCAN", "starting_structure": "a calculated one from the Open Quantum Materials Database"}, "values": {"mean_charges_e": {"V": 1.18, "Ni": -0.18, "Pt": -1.0}, "mean_basin_volumes_Å3": {"V": 9.3, "Ni": 11.5, "Pt": 17.7}}, "ground_state": {"method": "r²SCAN", "program": "our DFT code", "energy_above_hull_meV_per_atom": 27, "magnetic_order": "none"}, "run_times": {"this_property": ["Our DFT code, r²SCAN single point with Bader charges (3 atoms, 6,000 k-points): 25 s on 4 vCPUs (AMD EPYC)."]}}